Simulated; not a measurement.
{"formula": "V6PtGa5", "space_group": "Immm", "property": "magnetic moments under pressure", "method": {"name": "r²SCAN, from cells of slightly less and more volume with the shape and atoms relaxed, at 0 K", "program": "dft", "known_error": "In our tests of r²SCAN on three strongly magnetic metals, the net moment's fall with pressure was within 12% of the measured one in two of them, but three times too small in YFe₂, and in 29 crystals whose d ln m/d ln V was 1 or more, another meta-GGA found no magnetic order in half, and typically differed by a factor of two in the rest."}, "notes": ["r²SCAN can give V, Cr or Mn moments that are too large, or that the real metal lacks, and may then make it far too soft. In one test, on ten metals in which a third or more of the atoms were of those elements and had at least 1 μB, three bulk moduli were 24 to 43% below the measured ones, and the rest within 18%.", "The values leave out spin–orbit coupling.", "The remaining notes are on the crystal's structure and ground state.", "r²SCAN can give a metal moments that are too large, or that the real one lacks, and can choose the wrong order.", "r²SCAN's large moments on V made several metals' volumes over 5% too large in our tests."], "structure": {"cell": {"a": 3.715, "b": 7.96, "c": 11.6}, "sites": [["V", "4g", 0, 0.2607, 0], ["V", "8l", 0, 0.2438, 0.3314], ["Pt", "2b", 0, 0.5, 0.5], ["Ga", "2c", 0.5, 0.5, 0], ["Ga", "4i", 0, 0, 0.1553], ["Ga", "4j", 0.5, 0, 0.3298]], "relaxed_in": "r²SCAN", "starting_structure": "a calculated one from the Alexandria database"}, "values": {"log_moment_slope_with_log_volume": 2.04, "hydrostatic_bulk_modulus_GPa": 135}, "ground_state": {"method": "r²SCAN", "program": "dft", "energy_above_hull_meV_per_atom": 0, "magnetic_order": "antiferromagnetic"}, "notes_on_the_results": {"notes": ["With 2% less and more volume (steps of 0.02 in ln V), and the shape and atoms relaxed, in the same magnetic order, the pressure changes by +2.83 and −2.57 GPa, which is a bulk modulus of 135 GPa. Each 1% of volume changes a by 0.17%, b by 0.29% and c by 0.54%.", "The integral of the spin density's size, which is 0.96 μB per atom, changes by −4.14% when squeezed and by +4.03% when stretched, so d ln m/d ln V is 2.04."]}, "run_times": {"this_property": ["r²SCAN relaxation in a fixed cell, 8 runs (12 atoms, 540 k-points, spin-polarised): from 42 s (2 steps) to 76 s (3 steps) on 16 vCPUs (AMD EPYC), summing to 7.6 min."]}}